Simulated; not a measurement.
{"formula": "Ba2CaWN4", "space_group": "Fddd", "property": "spin–orbit splittings at the band edges", "method": {"name": "r²SCAN with spin–orbit coupling", "program": "dft", "known_error": "In our tests on 11 semiconductors with no atom heavier than tellurium, r²SCAN's split-off energies were typically 5% under the measured ones (in Carrier and Wei, arXiv:cond-mat/0403409), while its gaps are usually too narrow, and its spin splittings have had only one test against measurement (Sakano et al., arXiv:1205.3005)."}, "notes": ["The bands, and so the gap, were made self-consistent with spin–orbit coupling, with no atom moved.", "The crystal has an inversion, which with time reversal keeps every level twofold, so no band's spins are split.", "Coordinates of k are in the reciprocal axes of the conventional cell.", "The remaining notes are on the crystal's structure and ground state.", "A real form can lie above another if it is made at high pressure or temperature. DFT can also misrank two forms, as r²SCAN puts rutile above anatase, and hcp Co above bcc.", "The gap in r²SCAN is typically 20 to 30% too narrow, by our tests."], "structure": {"origin_choice": 2, "cell": {"a": 10.842, "b": 11.998, "c": 17.967}, "sites": [["Ba", "16e", 0.3049, 0.125, 0.125], ["Ba", "16g", 0.125, 0.125, 0.5133], ["Ca", "16g", 0.125, 0.125, 0.2859], ["W", "16f", 0.125, 0.3825, 0.125], ["N", "32h", 0.0147, 0.0261, 0.3828], ["N", "32h", 0.1163, 0.2919, 0.2093]], "relaxed_in": "r²SCAN", "starting_structure": "a measured one from the Crystallography Open Database"}, "values": {"r²SCAN_gap_without_the_coupling_eV": 2.29, "r²SCAN_gap_with_the_coupling_eV": 2.29, "valence_top_at": "near k = (0.83, 0, 0)", "conduction_bottom_at": "near k = (0.83, 0, 0)", "valence_spin_splitting_meV": 0, "valence_spin_splitting_coefficient_α_eV_Å": 0, "conduction_spin_splitting_meV": 0, "conduction_spin_splitting_coefficient_α_eV_Å": 0}, "ground_state": {"method": "r²SCAN", "program": "dft", "energy_above_hull_meV_per_atom": 12, "magnetic_order": "none"}, "notes_on_the_results": {"notes": ["Without the coupling, neither edge is a threefold level that lies clear of the other bands, so no split-off energy is given.", "The remaining notes are on the crystal's structure and ground state.", "The crystal lies 12 meV per atom above another structure of this formula, one built by analogy with a form of Ba₂CaMoN₄, in space group Pbca."]}, "run_times": {"this_property": ["r²SCAN+SOC single point with band energies (32 atoms, 3×3×3 k-mesh, with a search for the band edges over many further k-points): 40 s on 16 vCPUs (AMD EPYC)."]}}